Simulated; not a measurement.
{"material": "NbAl₃ on GaAs(001)", "family": "metallic compounds on III–V and II–VI semiconductors", "design": {"semiconductor": "GaAs", "face": "(001)", "contact": "NbAl3"}, "name": "NbAl₃ on GaAs(001)", "semiconductor": "GaAs", "semiconductor_face": "(001)", "contact": "NbAl3", "contact_structure": "D0₂₂", "contact_space_group": "I4/mmm", "spin": "none, so any magnetic order is left out", "terminating_element": null, "segregated_element": null, "method": "Periodic cells of alternating semiconductor and contact, each with two interfaces and its own orientation of the contact, which takes the strain. The learned potential PET-MAD chose each cell's endings and arrangement. Our DFT code then relaxed all but the semiconductor's middle in r²SCAN (PAW, 480 eV). A barrier joins r²SCAN's Fermi level to the bulk's HSE06 band edges through the electrostatic potential in that middle, with spin–orbit coupling in the valence edge. It and the interface energy are means of the cell's two interfaces. The interface energy is against the bulk semiconductor and the strained contact, whose strain energy is the learned potential's, at the chemical potentials given, and against the pure element for any added atoms. A relaxation has settled once its forces are under 0.12 eV/Å and the next step promises under 0.03 eV, or once they are under 0.35 eV/Å and two steps have gained under 0.03 eV.", "check_against_measurements": {"summary": "This method failed its comparison with measurements on such contacts. Against 47 published barriers of cleanly laid contacts on III–V crystals, nearly all pure metals and two on an antimony-covered face, it was 0.30 eV off (root mean square), and 0.19 eV too low on average. The difference between two contacts on one crystal was 0.22 eV off, which is worse than the 0.17 eV of predicting none, though the difference between two semiconductors under one metal did beat that. These compounds, the ordered alloys and interface energies are unchecked. So these values are this method's, and aren't known to be a real contact's.", "properties": {}}, "notes": ["arsenic's chemical potential is against its layers as r²SCAN relaxed them, which lie much further apart than in grey arsenic", "every interface is clean and at 0 K; the search lets the outer 3 to 4 Å of each crystal mix, which for a reactive metal can take up most or all of the contact, as that may be only 11 Å thick", "the search is short and can miss the lowest arrangement, and the barriers have no image lowering or band bending", "the k-mesh is shifted to leave out the zone's centre, so states at a band's very edge aren't sampled; a negative barrier means that the Fermi level lies in the band, and its size is rough", "VASP supplied the band edges' small steps from the k-mesh to the true extrema, and the spin–orbit shift"], "caution": "Some of these results are doubtful; see the notes after them.", "electron_barrier_eV": 0.27, "hole_barrier_eV": 0.96, "hse06_band_gap_eV": 1.23, "interface_energy_J_per_m2": 1.06, "values_are": "means over the cells", "cells_without_a_result": 0, "barrier_standard_error_eV": 0.2, "barrier_standard_error_is": "from these cells' scatter", "chemical_potentials_against_the_elements_eV": {"Ga": -0.45, "As": -0.45, "Nb": -0.96, "Al": -0.32}, "cells": [{"contact_face": "(001)", "contact_strains_percent": [4.6, 4.6], "area_angstrom2": 64.3, "formula": "Al44As36Ga32Nb12", "electron_barrier_eV": 0.07, "hole_barrier_eV": 1.15, "interface_energy_J_per_m2": 1.13, "k_mesh": [4, 4, 1], "largest_force_eV_per_angstrom": 0.113, "relaxation_settled": true, "thickest_mixed_layer_angstrom": 0.0, "contact_atoms": 56, "contact_atoms_over_3.6_angstrom_from_the_semiconductors": 40, "structure_from_the_learned_potential": {"lattice_angstrom": [[8.019, 0.0, 0.0], [0.0, 8.019, 0.0], [-0.015, -4.005, 38.797]], "species": ["Al", "Al", "Al", "Al", "Nb", "Nb", "Nb", "Nb", "Al", "Al", "Al", "Al", "Al", "Al", "Al", "Al", "As", "As", "As", "As", "Ga", "Ga", "Ga", "Ga", "As", "As", "As", "As", "Ga", "Ga", "Ga", "Ga", "As", "As", "As", "As", "Ga", "Ga", "Ga", "Ga", "As", "As", "As", "As", "Ga", "Ga", "Ga", "Ga", "As", "As", "As", "As", "Ga", "Ga", "Ga", "Ga", "As", "As", "As", "As", "Ga", "Ga", "Ga", "Ga", "As", "As", "As", "As", "Ga", "Ga", "Ga", "Ga", "As", "As", "As", "As", "Ga", "Ga", "Ga", "Ga", "As", "As", "As", "As", "Al", "Al", "Al", "Al", "Al", "Al", "Al", "Al", "Nb", "Nb", "Nb", "Nb", "Al", "Al", "Al", "Al", "Al", "Al", "Al", "Al", "Al", "Al", "Al", "Al", "Al", "Al", "Al", "Al", "Nb", "Nb", "Nb", "Nb", "Al", "Al", "Al", "Al", "Al", "Al", "Al", "Al"], "cartesian_positions_angstrom": [[0.016, 1.999, -15.337], [4.025, 1.999, -15.337], [0.016, 6.009, -15.337], [4.025, 6.009, -15.337], [2.021, 4.004, -15.107], [6.031, 4.004, -15.107], [2.021, 8.014, -15.107], [6.031, 8.014, -15.107], [6.028, 2.0, -13.314], [2.018, 2.0, -13.314], [6.028, 6.01, -13.314], [2.018, 6.01, -13.314], [0.016, 4.002, -13.164], [4.025, 4.002, -13.164], [0.016, 8.012, -13.164], [4.025, 8.012, -13.164], [4.012, 6.004, -11.481], [4.012, 1.994, -11.481], [0.003, 1.993, -11.483], [0.002, 6.004, -11.483], [2.005, 6.01, -9.92], [6.017, 6.01, -9.92], [2.005, 2.001, -9.92], [6.017, 2.001, -9.92], [6.013, 4.005, -8.531], [2.007, 4.005, -8.531], [2.007, 8.015, -8.532], [6.013, 8.015, -8.532], [4.01, -0.002, -7.085], [4.01, 4.008, -7.085], [-0.0, 4.008, -7.088], [-0.0, -0.002, -7.088], [4.01, 6.012, -5.685], [4.01, 2.002, -5.685], [8.02, 6.012, -5.687], [8.02, 2.002, -5.687], [6.015, 2.005, -4.253], [6.015, 6.015, -4.253], [2.005, 2.005, -4.253], [2.005, 6.015, -4.253], [6.015, 4.01, -2.835], [6.015, 0.0, -2.835], [2.005, 4.01, -2.835], [2.005, 0.0, -2.835], [0.0, 0.0, -1.418], [0.0, 4.01, -1.418], [4.01, 0.0, -1.418], [4.01, 4.01, -1.418], [0.0, 2.005, 0.0], [0.0, 6.015, 0.0], [4.01, 2.005, 0.0], [4.01, 6.015, 0.0], [2.005, 6.015, 1.418], [2.005, 2.005, 1.418], [6.015, 6.015, 1.418], [6.015, 2.005, 1.418], [2.005, 0.0, 2.835], [2.005, 4.01, 2.835], [6.015, 0.0, 2.835], [6.015, 4.01, 2.835], [4.01, 4.01, 4.253], [4.01, 0.0, 4.253], [8.019, 4.01, 4.253], [8.019, 0.0, 4.253], [4.009, 6.014, 5.687], [4.009, 2.004, 5.686], [8.019, 6.014, 5.686], [8.019, 2.004, 5.684], [6.014, 6.018, 7.088], [2.004, 6.018, 7.088], [6.014, 2.008, 7.085], [2.003, 2.008, 7.085], [6.014, 8.023, 8.532], [2.005, 8.023, 8.532], [6.014, 4.01, 8.532], [2.005, 4.01, 8.532], [4.009, 0.002, 9.921], [4.009, 4.013, 9.92], [-0.0, 0.002, 9.92], [-0.0, 4.013, 9.92], [4.012, 6.016, 11.487], [0.002, 6.016, 11.486], [4.012, 2.006, 11.485], [0.002, 2.006, 11.484], [2.007, 6.013, 13.169], [6.017, 6.013, 13.169], [6.017, 2.003, 13.169], [2.007, 2.003, 13.169], [0.003, 8.018, 13.32], [0.003, 4.008, 13.32], [4.013, 4.008, 13.32], [4.013, 8.018, 13.32], [2.009, 4.01, 15.114], [2.009, 0.0, 15.114], [6.019, 4.01, 15.114], [6.019, 8.02, 15.114], [0.005, 6.013, 15.34], [4.015, 6.013, 15.34], [0.005, 2.004, 15.34], [4.015, 2.004, 15.34], [4.013, 0.0, 17.331], [4.013, 4.01, 17.331], [0.004, 0.0, 17.331], [0.004, 4.01, 17.331], [2.008, 6.014, 17.326], [2.008, 2.005, 17.326], [6.017, 6.014, 17.326], [6.017, 2.005, 17.326], [2.008, -0.0, 19.401], [2.008, 4.009, 19.401], [6.018, -0.0, 19.401], [6.018, 4.009, 19.401], [0.003, 2.005, 19.402], [0.003, 6.015, 19.402], [4.013, 2.005, 19.402], [4.013, 6.015, 19.402], [2.008, 2.006, 21.469], [2.008, 6.016, 21.469], [6.018, 2.006, 21.469], [6.018, 6.016, 21.469], [0.001, -0.001, 21.474], [0.001, 4.008, 21.474], [4.011, -0.001, 21.474], [4.011, 4.008, 21.474]]}, "structure_relaxed_in_r2scan": {"lattice_angstrom": [[8.019, 0.0, 0.0], [0.0, 8.019, 0.0], [-0.014, -4.005, 38.968]], "species": ["Al", "Al", "Al", "Al", "Nb", "Nb", "Nb", "Nb", "Al", "Al", "Al", "Al", "Al", "Al", "Al", "Al", "As", "As", "As", "As", "Ga", "Ga", "Ga", "Ga", "As", "As", "As", "As", "Ga", "Ga", "Ga", "Ga", "As", "As", "As", "As", "Ga", "Ga", "Ga", "Ga", "As", "As", "As", "As", "Ga", "Ga", "Ga", "Ga", "As", "As", "As", "As", "Ga", "Ga", "Ga", "Ga", "As", "As", "As", "As", "Ga", "Ga", "Ga", "Ga", "As", "As", "As", "As", "Ga", "Ga", "Ga", "Ga", "As", "As", "As", "As", "Ga", "Ga", "Ga", "Ga", "As", "As", "As", "As", "Al", "Al", "Al", "Al", "Al", "Al", "Al", "Al", "Nb", "Nb", "Nb", "Nb", "Al", "Al", "Al", "Al", "Al", "Al", "Al", "Al", "Al", "Al", "Al", "Al", "Al", "Al", "Al", "Al", "Nb", "Nb", "Nb", "Nb", "Al", "Al", "Al", "Al", "Al", "Al", "Al", "Al"], "cartesian_positions_angstrom": [[0.013, 1.998, -15.396], [4.022, 1.998, -15.396], [0.013, 6.008, -15.396], [4.022, 6.008, -15.396], [2.018, 4.003, -15.235], [6.027, 4.003, -15.235], [2.018, 8.013, -15.236], [6.027, 8.013, -15.236], [6.026, 1.998, -13.407], [2.016, 1.998, -13.407], [6.026, 6.008, -13.407], [2.016, 6.008, -13.407], [0.012, 4.003, -13.196], [4.021, 4.003, -13.196], [0.012, 8.012, -13.197], [4.021, 8.012, -13.196], [4.016, 6.006, -11.509], [4.016, 1.996, -11.509], [0.006, 1.996, -11.51], [0.006, 6.006, -11.51], [2.009, 6.009, -9.897], [6.02, 6.009, -9.897], [2.009, 2.0, -9.897], [6.02, 2.0, -9.897], [6.015, 4.005, -8.482], [2.007, 4.005, -8.482], [2.007, 8.015, -8.483], [6.015, 8.014, -8.483], [4.011, -0.003, -7.074], [4.011, 4.007, -7.073], [0.001, 4.007, -7.074], [0.001, -0.003, -7.075], [4.01, 6.012, -5.665], [4.01, 2.002, -5.665], [8.02, 6.012, -5.665], [8.02, 2.002, -5.665], [6.015, 2.005, -4.253], [6.015, 6.015, -4.253], [2.005, 2.005, -4.253], [2.005, 6.015, -4.253], [6.015, 4.01, -2.835], [6.015, 0.0, -2.835], [2.005, 4.01, -2.835], [2.005, 0.0, -2.835], [0.0, 0.0, -1.418], [0.0, 4.01, -1.418], [4.01, 0.0, -1.418], [4.01, 4.01, -1.418], [0.0, 2.005, 0.0], [0.0, 6.015, 0.0], [4.01, 2.005, 0.0], [4.01, 6.015, 0.0], [2.005, 6.015, 1.418], [2.005, 2.005, 1.418], [6.015, 6.015, 1.418], [6.015, 2.005, 1.418], [2.005, 0.0, 2.835], [2.005, 4.01, 2.835], [6.015, 0.0, 2.835], [6.015, 4.01, 2.835], [4.01, 4.01, 4.253], [4.01, 0.0, 4.253], [8.019, 4.01, 4.253], [8.019, 0.0, 4.253], [4.01, 6.015, 5.661], [4.01, 2.005, 5.661], [8.019, 6.015, 5.661], [8.019, 2.005, 5.66], [6.014, 6.016, 7.068], [2.004, 6.016, 7.067], [6.014, 2.006, 7.066], [2.004, 2.006, 7.066], [6.014, 8.021, 8.47], [2.005, 8.021, 8.47], [6.014, 4.01, 8.47], [2.005, 4.01, 8.47], [4.01, -0.001, 9.879], [4.01, 4.01, 9.879], [0.0, -0.001, 9.878], [0.0, 4.01, 9.878], [4.01, 6.015, 11.482], [0.0, 6.015, 11.481], [4.01, 2.005, 11.48], [0.0, 2.005, 11.48], [2.005, 6.014, 13.163], [6.015, 6.014, 13.163], [6.015, 2.004, 13.163], [2.005, 2.004, 13.163], [0.0, 8.018, 13.372], [0.0, 4.009, 13.372], [4.01, 4.009, 13.372], [4.01, 8.018, 13.372], [2.005, 4.008, 15.195], [2.005, -0.001, 15.195], [6.015, 4.008, 15.195], [6.015, 8.018, 15.195], [0.001, 6.013, 15.353], [4.01, 6.013, 15.353], [0.001, 2.004, 15.353], [4.01, 2.004, 15.353], [4.01, -0.001, 17.35], [4.01, 4.009, 17.35], [0.0, -0.001, 17.35], [0.0, 4.009, 17.35], [2.005, 6.013, 17.343], [2.005, 2.004, 17.343], [6.015, 6.013, 17.343], [6.015, 2.004, 17.343], [2.005, -0.001, 19.455], [2.005, 4.009, 19.455], [6.015, -0.001, 19.455], [6.015, 4.009, 19.455], [0.001, 2.004, 19.458], [0.001, 6.014, 19.458], [4.011, 2.004, 19.458], [4.011, 6.014, 19.458], [2.004, 2.004, 21.565], [2.004, 6.013, 21.565], [6.014, 2.004, 21.565], [6.014, 6.013, 21.565], [-0.001, -0.001, 21.573], [-0.001, 4.008, 21.573], [4.009, -0.001, 21.572], [4.009, 4.008, 21.572]]}}, {"contact_face": "(100)", "contact_strains_percent": [4.6, -6.5], "area_angstrom2": 64.3, "formula": "Al42As36Ga32Nb12", "electron_barrier_eV": 0.46, "hole_barrier_eV": 0.76, "interface_energy_J_per_m2": 1.0, "rough_electron_barriers_at_the_semiconductors_upper_and_lower_faces_from_the_field_in_its_middle_eV": [0.27, 0.65], "k_mesh": [4, 4, 1], "largest_force_eV_per_angstrom": 0.033, "relaxation_settled": true, "thickest_mixed_layer_angstrom": 0.0, "contact_atoms": 54, "contact_atoms_over_3.6_angstrom_from_the_semiconductors": 40, "structure_from_the_learned_potential": {"lattice_angstrom": [[8.019, 0.0, 0.0], [0.0, 8.019, 0.0], [-0.009, -3.998, 37.972]], "species": ["Al", "Al", "Al", "Al", "Al", "Al", "Nb", "Nb", "Nb", "Nb", "Al", "Al", "Al", "Al", "Al", "Al", "As", "As", "As", "As", "Ga", "Ga", "Ga", "Ga", "As", "As", "As", "As", "Ga", "Ga", "Ga", "Ga", "As", "As", "As", "As", "Ga", "Ga", "Ga", "Ga", "As", "As", "As", "As", "Ga", "Ga", "Ga", "Ga", "As", "As", "As", "As", "Ga", "Ga", "Ga", "Ga", "As", "As", "As", "As", "Ga", "Ga", "Ga", "Ga", "As", "As", "As", "As", "Ga", "Ga", "Ga", "Ga", "As", "As", "As", "As", "Ga", "Ga", "Ga", "Ga", "As", "As", "As", "As", "Al", "Al", "Al", "Al", "Al", "Al", "Al", "Al", "Nb", "Nb", "Al", "Al", "Al", "Al", "Al", "Al", "Nb", "Nb", "Al", "Al", "Al", "Al", "Al", "Al", "Nb", "Nb", "Al", "Al", "Al", "Al", "Al", "Al", "Nb", "Nb", "Al", "Al", "Al", "Al"], "cartesian_positions_angstrom": [[2.014, 8.013, -15.227], [6.024, 8.013, -15.227], [4.017, 5.988, -15.219], [0.007, 5.988, -15.219], [4.017, 2.017, -15.219], [0.007, 2.017, -15.219], [2.014, 4.001, -15.145], [6.024, 4.001, -15.145], [4.018, 8.012, -13.351], [0.008, 8.012, -13.351], [2.01, 6.055, -13.34], [2.01, 1.948, -13.337], [6.02, 6.055, -13.34], [6.02, 1.948, -13.337], [0.006, 4.0, -13.044], [4.015, 4.0, -13.044], [4.012, 6.055, -11.459], [4.011, 1.948, -11.456], [0.003, 6.055, -11.458], [0.002, 1.948, -11.456], [6.016, 6.002, -9.931], [2.006, 6.002, -9.931], [2.006, 2.005, -9.928], [6.016, 2.006, -9.929], [6.016, 8.013, -8.53], [2.006, 8.013, -8.529], [6.017, 4.005, -8.517], [2.006, 4.005, -8.516], [0.0, -0.002, -7.1], [4.011, -0.002, -7.1], [0.002, 4.008, -7.09], [4.012, 4.008, -7.09], [4.01, 6.013, -5.68], [4.01, 2.001, -5.68], [8.02, 6.013, -5.68], [8.02, 2.001, -5.68], [6.015, 2.005, -4.253], [6.015, 6.015, -4.253], [2.005, 2.005, -4.253], [2.005, 6.015, -4.253], [6.015, 4.01, -2.835], [6.015, 0.0, -2.835], [2.005, 4.01, -2.835], [2.005, 0.0, -2.835], [0.0, 0.0, -1.418], [0.0, 4.01, -1.418], [4.01, 0.0, -1.418], [4.01, 4.01, -1.418], [0.0, 2.005, 0.0], [0.0, 6.015, 0.0], [4.01, 2.005, 0.0], [4.01, 6.015, 0.0], [2.005, 6.015, 1.418], [2.005, 2.005, 1.418], [6.015, 6.015, 1.418], [6.015, 2.005, 1.418], [2.005, 0.0, 2.835], [2.005, 4.01, 2.835], [6.015, 0.0, 2.835], [6.015, 4.01, 2.835], [4.01, 4.01, 4.253], [4.01, 0.0, 4.253], [8.019, 4.01, 4.253], [8.019, 0.0, 4.253], [4.01, 6.014, 5.682], [4.009, 2.005, 5.683], [8.019, 6.014, 5.684], [8.019, 2.005, 5.684], [6.014, 1.998, 7.089], [2.004, 1.997, 7.088], [2.005, 6.027, 7.088], [6.013, 6.027, 7.089], [6.013, 4.012, 8.52], [2.002, 4.012, 8.519], [2.005, 8.021, 8.528], [6.015, 0.002, 8.529], [-0.002, 4.012, 9.915], [4.006, 4.013, 9.914], [4.01, 8.023, 9.93], [0.001, 0.004, 9.93], [-0.002, 5.996, 11.419], [4.008, 5.997, 11.419], [4.009, 2.029, 11.42], [-0.002, 2.029, 11.421], [2.002, 5.976, 13.01], [6.012, 5.975, 13.011], [2.002, 2.048, 13.011], [6.012, 2.048, 13.012], [-0.001, 0.002, 13.169], [4.009, 0.002, 13.168], [2.005, 4.012, 14.932], [6.015, 4.012, 14.932], [2.005, 8.022, 14.999], [6.014, 8.022, 14.999], [4.01, 2.033, 15.139], [0.002, 5.995, 15.139], [4.012, 5.995, 15.139], [0.0, 2.033, 15.139], [6.014, 2.015, 17.0], [2.004, 2.015, 17.0], [4.01, 4.013, 17.0], [0.001, 4.013, 17.0], [6.015, 6.015, 17.002], [2.006, 6.015, 17.002], [4.01, 0.005, 17.005], [0.0, 0.005, 17.005], [4.01, 6.027, 18.93], [-0.0, 6.027, 18.93], [2.005, 0.003, 18.952], [6.014, 0.003, 18.952], [4.009, 2.002, 18.931], [-0.0, 2.002, 18.931], [2.004, 4.015, 18.916], [6.014, 4.015, 18.916], [2.004, 2.006, 20.847], [6.014, 2.006, 20.847], [-0.001, 4.012, 20.831], [4.008, 4.012, 20.831], [2.004, 6.022, 20.85], [6.014, 6.022, 20.85], [0.0, 0.004, 20.885], [4.01, 0.004, 20.885]]}, "structure_relaxed_in_r2scan": {"lattice_angstrom": [[8.019, 0.0, 0.0], [0.0, 8.019, 0.0], [-0.006, -3.999, 37.974]], "species": ["Al", "Al", "Al", "Al", "Al", "Al", "Nb", "Nb", "Nb", "Nb", "Al", "Al", "Al", "Al", "Al", "Al", "As", "As", "As", "As", "Ga", "Ga", "Ga", "Ga", "As", "As", "As", "As", "Ga", "Ga", "Ga", "Ga", "As", "As", "As", "As", "Ga", "Ga", "Ga", "Ga", "As", "As", "As", "As", "Ga", "Ga", "Ga", "Ga", "As", "As", "As", "As", "Ga", "Ga", "Ga", "Ga", "As", "As", "As", "As", "Ga", "Ga", "Ga", "Ga", "As", "As", "As", "As", "Ga", "Ga", "Ga", "Ga", "As", "As", "As", "As", "Ga", "Ga", "Ga", "Ga", "As", "As", "As", "As", "Al", "Al", "Al", "Al", "Al", "Al", "Al", "Al", "Nb", "Nb", "Al", "Al", "Al", "Al", "Al", "Al", "Nb", "Nb", "Al", "Al", "Al", "Al", "Al", "Al", "Nb", "Nb", "Al", "Al", "Al", "Al", "Al", "Al", "Nb", "Nb", "Al", "Al", "Al", "Al"], "cartesian_positions_angstrom": [[2.008, 8.014, -15.235], [6.018, 8.014, -15.235], [4.013, 5.994, -15.22], [0.004, 5.994, -15.22], [4.013, 2.015, -15.22], [0.004, 2.015, -15.22], [2.009, 4.004, -15.156], [6.018, 4.004, -15.156], [4.013, 8.014, -13.366], [0.003, 8.014, -13.366], [2.008, 6.074, -13.387], [2.009, 1.934, -13.387], [6.018, 6.074, -13.387], [6.018, 1.934, -13.387], [0.003, 4.004, -13.037], [4.013, 4.004, -13.037], [4.013, 6.06, -11.453], [4.013, 1.95, -11.452], [0.003, 6.06, -11.453], [0.003, 1.95, -11.452], [6.017, 5.992, -9.934], [2.008, 5.992, -9.934], [2.008, 2.021, -9.933], [6.018, 2.021, -9.933], [6.016, 8.016, -8.528], [2.006, 8.016, -8.528], [6.016, 4.006, -8.489], [2.007, 4.006, -8.489], [0.001, -0.002, -7.107], [4.011, -0.002, -7.107], [0.002, 4.008, -7.079], [4.011, 4.008, -7.079], [4.01, 6.019, -5.668], [4.01, 1.997, -5.668], [8.02, 6.019, -5.668], [8.02, 1.997, -5.668], [6.015, 2.005, -4.253], [6.015, 6.015, -4.253], [2.005, 2.005, -4.253], [2.005, 6.015, -4.253], [6.015, 4.01, -2.835], [6.015, 0.0, -2.835], [2.005, 4.01, -2.835], [2.005, 0.0, -2.835], [0.0, 0.0, -1.418], [0.0, 4.01, -1.418], [4.01, 0.0, -1.418], [4.01, 4.01, -1.418], [0.0, 2.005, 0.0], [0.0, 6.015, 0.0], [4.01, 2.005, 0.0], [4.01, 6.015, 0.0], [2.005, 6.015, 1.418], [2.005, 2.005, 1.418], [6.015, 6.015, 1.418], [6.015, 2.005, 1.418], [2.005, 0.0, 2.835], [2.005, 4.01, 2.835], [6.015, 0.0, 2.835], [6.015, 4.01, 2.835], [4.01, 4.01, 4.253], [4.01, 0.0, 4.253], [8.019, 4.01, 4.253], [8.019, 0.0, 4.253], [4.009, 6.011, 5.676], [4.008, 2.009, 5.676], [8.018, 6.011, 5.676], [8.018, 2.009, 5.676], [6.013, 2.004, 7.095], [2.004, 2.004, 7.095], [2.004, 6.02, 7.095], [6.013, 6.02, 7.095], [6.012, 4.012, 8.529], [2.002, 4.012, 8.529], [2.003, 8.022, 8.507], [6.013, 0.002, 8.507], [-0.002, 4.013, 9.951], [4.007, 4.013, 9.951], [4.008, 8.023, 9.926], [-0.002, 0.004, 9.926], [-0.003, 6.011, 11.423], [4.007, 6.011, 11.423], [4.007, 2.015, 11.424], [-0.003, 2.015, 11.424], [2.002, 5.985, 13.055], [6.012, 5.985, 13.055], [2.002, 2.041, 13.056], [6.011, 2.041, 13.056], [-0.003, 0.004, 13.209], [4.006, 0.004, 13.209], [2.002, 4.015, 14.922], [6.012, 4.015, 14.922], [2.002, 8.024, 15.022], [6.011, 8.024, 15.022], [4.007, 2.06, 15.129], [-0.003, 5.969, 15.13], [4.007, 5.969, 15.13], [-0.003, 2.06, 15.129], [6.012, 2.015, 16.996], [2.002, 2.015, 16.996], [4.007, 4.015, 16.992], [-0.003, 4.015, 16.992], [6.012, 6.014, 16.996], [2.002, 6.014, 16.996], [4.007, 0.006, 17.014], [-0.003, 0.006, 17.014], [4.007, 6.025, 18.926], [-0.003, 6.025, 18.926], [2.002, 0.005, 18.927], [6.012, 0.005, 18.927], [4.007, 2.005, 18.926], [-0.003, 2.005, 18.926], [2.002, 4.015, 18.922], [6.012, 4.015, 18.922], [2.002, 2.005, 20.851], [6.012, 2.005, 20.851], [-0.003, 4.015, 20.808], [4.007, 4.015, 20.808], [2.002, 6.025, 20.851], [6.012, 6.025, 20.851], [-0.003, 0.006, 20.877], [4.007, 0.006, 20.877]]}}], "notes_on_the_results": {"notes": ["in cells 1 and 2 the two interfaces together are rich in the semiconductor's anions, as the search could choose among a face's endings and add atoms; a real contact with fewer to draw on could have another barrier", "the chemical potentials given are in the middle of the range that the two crystals allow; the search could add or remove atoms at those, as if from a reservoir, and the interface energy includes what that gained; had the two crystals been their only source, with pure elements left over, the same cells would give about 1.6 J/m², or less if those elements reacted in turn", "at electron barriers under 0.23 eV the Fermi level is inside r²SCAN's own conduction band, whose electrons may hold the barrier up", "the calculated gap is 0.2 to 0.4 eV narrower than the measured one"]}, "run_times": ["structure search with the learned potential PET-MAD, 6 runs (122 to 192 atoms): 455 to 797 s each on 16 vCPUs (AMD EPYC, Intel Xeon).", "r²SCAN relaxation in our DFT code, 2 runs (122 to 124 atoms): 69 to 100 s each on 16 vCPUs (AMD EPYC).", "r²SCAN single point in our DFT code (124 atoms): 506 s on 16 vCPUs (Intel Xeon).", "r²SCAN single point in our DFT code (122 atoms): 160 s on 16 vCPUs (AMD EPYC)."]}